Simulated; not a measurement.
{"formula": "Ho5PdSb2", "space_group": "Pnma", "property": "Mössbauer parameters", "of": {"nucleus": "121Sb"}, "method": {"name": "r²SCAN+rVV10", "program": "our DFT code", "known_error": "In our tests its isomer shifts missed 16 measured ones by 0.5 mm/s on average, and its quadrupole couplings missed 83 measured ones of various elements, three of them Sb's, by 10% in the median."}, "notes": ["The parameters are for atoms at rest. Velocities are for the γ ray of 37.13 keV. The coupling is eQVzz, for the ground level's tabulated quadrupole moment Q of −543 mb (Stone, IAEA, INDC(NDS)-0833, 2021).", "The hyperfine field rests on the calculated magnetic order, leaves out its orbital and dipolar parts, and isn't given as a value. At Sb in Pd₂MnSb it was 15% too large (Phys. Rev. C 13, OSTI 7362589).", "The isomer shift is against InSb, from the density at the nucleus by a straight line that is fitted to the measured shifts of 16 sites. In our tests that line put InSb itself at +0.47 mm/s, and not at zero. How well it ranks similar crystals hasn't been tested. Any hyperfine field from the 4f moments of Ho is left out.", "Spin–orbit coupling is left out, which can move the gradients at and beside Sb. In our tests it moved some heavy elements' by next to nothing, and Bi's in Bi₂Se₃ by over half.", "The gradients are those of the magnetic state, whose order, uneven filling of the orbitals or slight distortion can give a site a gradient or an asymmetry that the structure's symmetry forbids.", "The remaining notes are on the crystal's structure and ground state.", "Ho is calculated as trivalent, with its 4f electrons held in the core, so their moment and levels are left out. Its PAW file is pslibrary's, regenerated with an added f projector that was set by agreement with VASP.", "The ground state's values with spin–orbit coupling are our DFT code's without it, plus the changes that VASP finds in r²SCAN, since our DFT code can't add it with our PAW files that hold 4f electrons in the core."], "caution": "The crystal's structure or ground state is in some doubt; see the notes after the results.", "structure": {"cell": {"a": 12.052, "b": 8.787, "c": 7.898}, "sites": [["Ho", "4c", 0.0005, 0.25, 0.0402], ["Ho", "4c", 0.2129, 0.25, 0.3335], ["Ho", "4c", 0.3013, 0.25, 0.8618], ["Ho", "8d", 0.0689, 0.0453, 0.6826], ["Pd", "4c", 0.4851, 0.25, 0.0816], ["Sb", "8d", 0.1735, 0.5072, 0.0642]], "relaxed_in": "r²SCAN+rVV10", "starting_structure": "a calculated one from the Materials Project"}, "values": {"sites": {"Sb": {"isomer_shift_mm_per_s": 1.8, "quadrupole_coupling_mm_per_s": 2.45, "Vzz_1e21_V_per_m2": -5.59, "asymmetry": 0.8, "Vzz_axis": "at 42° to its shortest bond (to Ho)", "contact_hyperfine_field_T": null}}}, "ground_state": {"method": "r²SCAN+rVV10", "program": "our DFT code", "energy_above_hull_meV_per_atom": 0, "magnetic_order_without_4f_moments": "ferromagnetic", "kind_of_order_is_decided_in_this_method": false}, "notes_on_the_results": {"notes": ["At Sb the calculation gives a contact hyperfine field of −1.5 T, counted as positive along the crystal's net spin moment.", "By Löwdin's projections, Sb's valence shell holds 1.47 s and 3.88 p electrons, of which the p orbital along the axis of Vzz holds 1.30 electrons, and the two across it 1.29 each on average. These counts move charge from anions to cations, so they compare only between sites with like neighbours, and to about 0.03 electron. In our tests an imbalance of under 0.2 electron followed the gradient poorly. In a few test crystals an s electron was worth about −19 mm/s of shift, and a p electron +1.", "The remaining notes are on the crystal's structure and ground state.", "The magnetic order is undecided, since a rougher run with opposed spins, which are slight within the atomic spheres, ended near or below parallel spins and wasn't followed up. DFT often gives a metal weak moments, outside its 4f shells, that the real one lacks, so this one's may not be real. In the real crystal, ordered 4f spins can induce such weak moments, and set their order."]}, "run_times": {"this_property": ["Our DFT code, r²SCAN+rVV10 single point with electric field gradients, 2 runs (32 atoms, spin-polarised): 3.0 min (72 k-points) and 4.2 min (120 k-points) on 16 vCPUs (Intel Xeon).", "Our DFT code, r²SCAN+rVV10 single point (32 atoms, 120 k-points, spin-polarised): 7.1 min on 16 vCPUs (Intel Xeon).", "Together these used 3.8 vCPU-hours."]}}